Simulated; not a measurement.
{"formula": "Ba8Au2Ga", "space_group": "Cm", "property": "relaxed structure and formation energy", "method": {"name": "r²SCAN", "program": "dft", "known_error": "On alloys and other crystals with few anions or none in our tests, it missed measured formation enthalpies by 0.05 eV per atom and volumes by 1.5% on average. Its competing phases and elements may have used any of our builds. Put on one zero, their energies agreed within 0.13 meV per atom in nine of ten, but about one magnetic run in fifty ended in another state."}, "notes": ["The values with spin–orbit coupling rest on a further run, with no atom moved and the spins started along c. All the others leave it out.", "The hull is built from a list of measured and predicted phases of these elements, in the same method. Most of those were relaxed by a learned potential and then loosely by DFT, which in a few left the potential's cell as it was.", "In our tests the cohesive energies of 22 transition metals missed by 0.4 eV per atom on average, and a compound carries its elements' errors in proportion.", "The states at the Fermi level are averaged over about 0.1 eV.", "A label such as Ba1 counts that element's sites, in the structure's order.", "The formation energy is relative to bcc Ba, fcc Au and α-Ga.", "Our list of phases has no other structure of this formula, so none was compared.", "r²SCAN can give a metal moments that are too large, or that the real one lacks, and can choose the wrong order."], "values": {"formation_energy_eV_per_atom": -0.329, "energy_above_hull_meV_per_atom": 79, "cohesive_energy_eV_per_atom": 2.69, "band_gap_eV": 0.0, "states_at_fermi_level_per_eV_per_atom": 0.9, "unenhanced_sommerfeld_coefficient_mJ_per_K2_per_mol_of_atoms": 2.13, "density_g_per_cm3": 4.87, "volume_Å3_per_atom": 48.38, "magnetic_order": "ferrimagnetic", "kind_of_order_is_decided_in_this_method": true, "net_moment_μB_per_formula_unit": 0.36, "formation_energy_with_spin_orbit_eV_per_atom": -0.328, "band_gap_with_spin_orbit_eV": 0.0, "dimensions_of_bonding": 3, "is_polar": true, "nearest_neighbours_Å": {"Ba–Au": 3.24, "Ba–Ga": 3.38}, "neighbours": {"Ba1": "2 Au at 3.44 Å and 1 Ga at 3.50 Å", "Ba2": "2 Au at 3.35 Å (96° apart) and 2 Ba at 4.31 Å", "Ba3": "1 Ga at 3.39 Å, 5 Ba at 4.12 to 4.31 Å and 1 Au at 4.14 Å", "Ba4": "2 Au at 3.24 and 3.32 Å, 1 Ga at 3.48 Å and 6 Ba at 3.84 to 4.31 Å", "Ba5": "2 Au at 3.30 and 3.45 Å, 1 Ga at 3.38 Å and 5 Ba at 3.86 to 4.24 Å", "Au": "7 Ba (6 at 3.24 to 3.45 and 1 at 4.14 Å)", "Ga": "7 Ba at 3.38 to 3.50 Å"}, "lowest_mixture_of_other_formulas": [{"formula": "Ba3Au", "space_group": "P6_322", "share_of_atoms": 0.727, "formation_energy_eV_per_atom": -0.436, "structure_is_from": "our own calculations"}, {"formula": "Ba8Ga7", "space_group": "P2_13", "share_of_atoms": 0.195, "formation_energy_eV_per_atom": -0.468, "structure_is_from": "the Materials Project"}, {"formula": "Ba", "share_of_atoms": 0.078}], "energy_above_that_mixture_meV_per_atom": 79}, "structure": {"cell": {"a": 9.991, "b": 14.013, "c": 7.933, "beta": 106.61}, "sites": [["Ba", "2a", 0, 0, 0], ["Ba", "2a", 0.276, 0, 0.5781], ["Ba", "4b", 0.1307, 0.3126, 0.7577], ["Ba", "4b", 0.3429, 0.3631, 0.3919], ["Ba", "4b", 0.4239, 0.1468, 0.1361], ["Au", "4b", 0.1415, 0.1773, 0.2982], ["Ga", "2a", 0.6586, 0, 0.0354]], "relaxed_in": "r²SCAN", "before_relaxation": {"source": "a calculated one from the Alexandria database", "space_group": "Cm", "cell": {"a": 10.05, "b": 14.615, "c": 7.505, "beta": 107.5}, "sites": [["Ba", "2a", 0, 0, 0], ["Ba", "2a", 0.2922, 0, 0.5961], ["Ba", "4b", 0.1356, 0.2964, 0.7854], ["Ba", "4b", 0.3511, 0.3657, 0.3983], ["Ba", "4b", 0.4325, 0.1405, 0.1596], ["Au", "4b", 0.1469, 0.1818, 0.2983], ["Ga", "2a", 0.6531, 0, 0.0218]]}}, "notes_on_the_results": {"notes": ["DFT reaches this structure both by itself and after a learned potential has taken the relaxation's first steps. No distortion of lower symmetry was looked for, except any that an order of spins or orbitals brings, so the crystal may be unstable against one.", "Its states at the Fermi level have no value with spin–orbit coupling, since the ground state and the further runs with it and without it don't all have the same net moment, which may or may not be the coupling's doing."]}, "run_times": {"relaxation_and_ground_state": ["The learned potential PET-MAD, first guess at the structure, which DFT may not use (11 atoms): 12 s on 4 vCPUs (AMD EPYC).", "r²SCAN single point, 3 runs (11 atoms): from 30 s (80 k-points, light settings) to 1.7 min (3×3×3 k-mesh, spin-polarised) on 4 vCPUs (AMD EPYC), summing to 3.7 min.", "r²SCAN single point, 2 runs (11 atoms, 80 k-points, spin-polarised, light settings): 40 to 50 s each on 16 vCPUs (AMD EPYC).", "r²SCAN relaxation, 7 runs (11 atoms): from 28 s (200 k-points, 2 steps) to 4.5 min (96 k-points, spin-polarised, 10 steps) on 16 vCPUs (AMD EPYC), summing to 12 min.", "r²SCAN single point with band energies (11 atoms, 200 k-points, bands at 154 k-points, spin-polarised): 2.3 min on 16 vCPUs (AMD EPYC).", "r²SCAN single point with density of states (11 atoms, 45 k-points, 360-point k-mesh for the density of states, spin-polarised): 79 s on 16 vCPUs (AMD EPYC).", "r²SCAN+SOC single point with density of states (11 atoms, 45 k-points, 360-point k-mesh for the density of states): 5.1 min on 16 vCPUs (AMD EPYC).", "Together these used 6.2 vCPU-hours."]}}